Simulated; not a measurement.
{"formula": "LiGaTe2", "space_group": "I-42d", "property": "the gap in a hybrid whose share of exact exchange follows the crystal's screening", "method": {"name": "a dielectric-dependent hybrid, starting from the crystal as relaxed in r²SCAN+rVV10", "program": "dft", "run_in": "DD-r²SCANH with spin–orbit coupling", "in_general": "DD-r²SCANH is r²SCAN with a share 1/ε∞ of exact exchange at every range. Elements beyond Ni bring spin–orbit coupling, except beside some lanthanides. Zero-point motion, narrowing wide gaps by up to 1 eV, is omitted. Allowing for both, over 39 solids (Riemelmoser et al., 2026, Nat. Commun. 17, 8323) its mean error was 0.1 eV for gaps under 4.5 eV and 0.4 above. HSE06 rivals it only below 2 eV. The DFT code gives the permittivity and the levels, and our own scripts find the band edges among them.", "caveats": ["This hybrid has no fitted number, but its authors chose r²SCAN as its base by agreement with measured band gaps, and this crystal may have been among those compared."]}, "structure": {"cell": {"a": 6.335, "c": 11.754}, "sites": [["Li", "4a", 0, 0, 0], ["Ga", "4b", 0, 0, 0.5], ["Te", "8d", 0.2654, 0.25, 0.125]], "relaxed_in": "r²SCAN+rVV10", "starting_structure": "a calculated one from the Materials Project"}, "values": {"band_gap_by_DD-r²SCANH_in_eV": 2.57, "excess_of_the_least_direct_gap_over_the_band_gap_by_DD-r²SCANH_in_eV": 0.19, "electronic_permittivity_by_r²SCAN": 6.66}, "notes_on_the_results": {"notes": ["The DFT code calculated the crystal as relaxed in r²SCAN+rVV10, with no atom moved, in the dielectric-dependent hybrid DD-r²SCANH, which here is r²SCAN with 15.0% exact exchange at every range.", "That share is the inverse of the electronic permittivity, which by perturbation theory in r²SCAN is 6.66, the mean of the principal values 6.49, 6.49 and 7.01.", "Band gap in DD-r²SCANH, with spin–orbit coupling: 2.57 eV, indirect, from Γ to a point near k = (0.01, 0, 0.95). The least direct gap is 2.75 eV, at Γ. Without the coupling the band gap is 2.81 eV. Here k is in the reciprocal axes of the conventional cell."]}, "run_times": {"this_calculation": ["r²SCAN DFPT permittivity and Born charges with their ground state (8 atoms, 75 k-points, further k-points of its own for the field's response): 29 s on 4 vCPUs (Intel Xeon 6975P-C).", "r²SCAN-based global hybrid single point with band energies (8 atoms, 75 k-points, bands at 4 k-points): 70 s on 16 vCPUs (AMD EPYC).", "r²SCAN+SOC single point with band energies (8 atoms, 3×3×3 k-mesh, with a search for the band edges over many further k-points): 12 s on 16 vCPUs (Intel Xeon).", "r²SCAN-based global hybrid+SOC single point with band energies (8 atoms, 75 k-points, bands at 2 k-points): 3.3 min on 32 vCPUs (AMD EPYC).", "Together these used 2.2 vCPU-hours."]}}